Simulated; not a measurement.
{"formula": "SrThBr6", "space_group": "Pmma", "property": "point defect", "of": {"defect": "interstitial Br"}, "method": {"name": "HSE06 supercell at one k-point, with the atoms held where r²SCAN+rVV10 left them after a search in PBEsol, and corrected for its size", "program": "VASP 6.6.1, with our DFT code for the band gap and the permittivities, and pydefect 0.10.1 for the correction"}, "notes": ["Charges from +1 to −1 were calculated, in a supercell of 48 atoms whose images lie 10.2 Å apart. There, at one mean-value k-point, away from Γ, VASP relaxed nine defect structures with PBEsol, and then, with r²SCAN+rVV10, the best at each charge that the defect held. A relaxation stops, often at its first step in the second functional, once it is predicted to gain under 4 meV more in the first or 8 meV in the second, and that gain is counted. One that runs out of steps may have up to 50 meV left. The size correction (after Kumagai and Oba) uses a static permittivity of 6.8 to 12.5 by axis.", "Each charge's spin was chosen at a k-point that splits degenerate levels, and in PBEsol unless another came close there, so a higher one may be the true one. Only its likeliest places were calculated, so a lower one may have been missed. Only the nearest neighbours are listed, so longer bonds may be left out.", "The remaining notes are on the crystal's structure and ground state.", "The gap of a halide in r²SCAN+rVV10 is typically 25 to 35% too narrow, by our tests.", "With spin–orbit coupling a gap in r²SCAN+rVV10 is usually too narrow, so it needn't be nearer the real one than the gap without."], "caution": "Some of these results are doubtful; see the notes after them.", "values": {"host_band_gap_eV": 3.81, "stable_charges": [1, 0, -1], "transition_levels": [{"charges": "+1/0", "above_valence_band_eV": 1.79, "below_conduction_band_eV": 2.02}, {"charges": "0/-1", "above_valence_band_eV": 2.23, "below_conduction_band_eV": 1.58}]}, "structure": {"cell": {"a": 9.215, "b": 4.387, "c": 11.785}, "sites": [["Sr", "2e", 0.25, 0, 0.2379], ["Th", "2f", 0.25, 0.5, 0.7657], ["Br", "2e", 0.25, 0, 0.592], ["Br", "2f", 0.25, 0.5, 0.0487], ["Br", "4i", 0.0672, 0, 0.8638], ["Br", "4j", 0.0491, 0.5, 0.3483]], "relaxed_in": "r²SCAN+rVV10", "starting_structure": "a calculated one from the Materials Project"}, "ground_state": {"method": "r²SCAN+rVV10", "program": "our DFT code", "energy_above_hull_meV_per_atom": 32, "magnetic_order": "none"}, "notes_on_the_results": {"notes": ["VASP then ran HSE06 on three of the defect's structures and on the perfect cell, with the atoms held. Those are the states that were stable in r²SCAN or might become so, and the hybrid hasn't tested any other charge. The valence-band top is the perfect cell's highest level, moved by r²SCAN's step from its k-point to the true top, and the gap of 3.8 eV is HSE06's by our DFT code. These values leave out spin–orbit coupling, which narrows the ground state's gap by 0.17 eV.", "As the Fermi level rises through the gap, the defect's charge goes from +1 to 0, then −1. (+1/0) lies 1.79 eV above the valence-band top and 2.02 eV below the conduction-band bottom. (0/−1) lies 2.23 eV above the valence-band top and 1.58 eV below the conduction-band bottom.", "Counting from the valence-band top, the study from r²SCAN+rVV10's energies, in the same gap, has (+1/0) at 1.76 eV; (0/−1) at 2.20 eV.", "At a charge of −1, it has 1 Sr at 2.79 Å and 3 Br at 2.90 to 3.08 Å. At a charge of 0, with one unpaired electron and 54% of the atoms' spin on one Br, it has 3 Br at 2.73 to 3.32 Å and 1 Sr at 2.97 Å. At a charge of +1, it has 2 Br at 2.43 to 2.59 Å.", "At a charge of −1 at least one starting structure didn't settle, or rearranged the whole cell, and is left out. Much of the conduction-band bottom lies on Th, whose 5f levels r²SCAN+rVV10 misplaces, so the defect's levels are less sure than usual.", "HSE06 often makes so wide a gap too narrow, by a few tenths of an eV or, in the widest, by over 2 eV, so levels may lie further from one edge or both than is given, and one just inside the true gap may be missed."], "on_the_method": {"known_error": "This sort of defect wasn't checked systematically, but donors' levels deeper than 0.1 eV were 0.3 eV from measured ones on average, and anion vacancies' 0.5 eV."}}, "run_times": {"this_property": ["Our DFT code, r²SCAN single point, 2 runs (16 atoms): 13 s (24 k-points) and 20 s (84 k-points) on 4 vCPUs (AMD EPYC).", "Our DFT code, r²SCAN single point with band energies (16 atoms, 24 k-points, bands at 55 k-points): 13 s on 16 vCPUs (AMD EPYC).", "Our DFT code, r²SCAN single point with band energies (16 atoms, 24 k-points, bands at 14 k-points): 16 s on 4 vCPUs (AMD EPYC).", "Our DFT code, HSE06 single point with band energies (16 atoms, 30 k-points, bands at 1 k-point): 41 s on 32 vCPUs (AMD EPYC).", "Our DFT code, r²SCAN single point with band energies (16 atoms, 48 k-points, bands at 4 k-points): 24 s on 4 vCPUs (Intel Xeon).", "Our DFT code, r²SCAN DFPT Γ-point phonons, permittivity and Born charges with their ground state (16 atoms, 36 k-points, further k-points of its own for the field's response): 66 s on 16 vCPUs (Intel Xeon).", "pydefect, finite-size charge corrections, 11 runs: 2 s each on 4 vCPUs, summing to 22 s.", "Its runs, timed or not, include those on the perfect crystal, and the semilocal search for the defect's structures."]}}